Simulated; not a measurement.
{"formula": "Li4Y3NpTe8", "space_group": "R-3m", "property": "electric field gradients and quadrupole couplings", "method": {"name": "r²SCAN+rVV10", "program": "dft", "known_error": "In our tests on 74 crystals, none a known magnet or with a U, 83 quadrupole couplings lay typically 10% from the measured ones, but small ones can be far off, and in four salts with nearly degenerate d orbitals Fe's Mössbauer splittings were mostly 1.6 to 3 times too large."}, "notes": ["The gradients are for atoms at rest. Vzz is the tensor's principal value of largest size. A coupling is the size of eQVzz/h, for the isotope's tabulated quadrupole moment Q (Stone, IAEA, INDC(NDS)-0833, 2021). A site's number counts its element's sites in the structure's order.", "Spin–orbit coupling is left out, which can move the gradients at and beside Np and Te. In our tests it moved some heavy elements' by next to nothing, and Bi's in Bi₂Se₃ by over half.", "The gradients are those of the magnetic state, whose order, uneven filling of the orbitals or slight distortion can give a site a gradient or an asymmetry that the structure's symmetry forbids. Where it makes a site's atoms differ, the largest is given. An NQR line leaves out the hyperfine field of that order, which would split it.", "The remaining notes are on the crystal's structure and ground state.", "A partly filled 5f shell has several states in r²SCAN, and a calculation can end in one that is up to 0.1 eV per atom above the lowest, with another gap and another ranking of the magnetic orders.", "The ground state's moments on neptunium are the spins alone, without the orbital moments that spin–orbit coupling brings. The real moments on neptunium, and their order, may be quite different, or they may vanish.", "With moments on an open 5f shell, the gap in r²SCAN+rVV10 was typically one to two thirds of HSE06's in our tests, both without spin–orbit coupling, which may narrow them.", "With spin–orbit coupling a gap in r²SCAN+rVV10 is usually too narrow, so it needn't be nearer the real one than the gap without.", "r²SCAN+rVV10 can choose the wrong magnetic order, or give one to a crystal that really has none."], "caution": "The crystal's structure or ground state is in some doubt; see the notes after the results.", "values": {"sites": {"Li1": {"Vzz_1e21_V_per_m2": 0.006, "asymmetry": 0.0, "Vzz_axis": "along c", "isotope": "7Li", "quadrupole_coupling_size_MHz": 0.006, "highest_NQR_line_MHz": 0.003}, "Li2": {"Vzz_1e21_V_per_m2": 0.008, "asymmetry": 0.42, "Vzz_axis": "at 61° to its shortest bond (to Te)", "isotope": "7Li", "quadrupole_coupling_size_MHz": 0.0081, "highest_NQR_line_MHz": 0.0042}, "Y": {"Vzz_1e21_V_per_m2": -0.37, "asymmetry": 0.69}, "Np": {"Vzz_1e21_V_per_m2": null}, "Te1": {"Vzz_1e21_V_per_m2": -0.78, "asymmetry": 0.0}, "Te2": {"Vzz_1e21_V_per_m2": -3.53, "asymmetry": 0.08}}}, "structure": {"cell": {"a": 8.71, "c": 21.026}, "sites": [["Li", "3a", 0, 0, 0], ["Li", "9e", 0.5, 0, 0], ["Y", "9d", 0.5, 0, 0.5], ["Np", "3b", 0, 0, 0.5], ["Te", "6c", 0, 0, 0.2516], ["Te", "18h", 0.1637, 0.8363, 0.0809]], "relaxed_in": "r²SCAN+rVV10", "starting_structure": "a calculated one from the Alexandria database"}, "ground_state": {"method": "r²SCAN+rVV10", "program": "dft", "energy_above_hull_meV_per_atom": 2, "magnetic_order": "ferromagnetic", "kind_of_order_is_decided_in_this_method": false}, "notes_on_the_results": {"notes": ["In 10²¹ V/m², Vzz comes out as +3.28 (asymmetry 0.00) at Np. That isn't given as a value, since the f shell may be partly filled, and this calculation can't be relied on for which of its orbitals are filled.", "The remaining notes are on the crystal's structure and ground state.", "The magnetic order is undecided, since the states that were compared may fill their orbitals differently."]}, "run_times": {"this_property": ["r²SCAN+rVV10 single point with electric field gradients (16 atoms, 128 k-points, spin-polarised): 49 s on 16 vCPUs (Intel Xeon)."]}}